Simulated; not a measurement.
{"formula": "Bi2PuO4Cl", "space_group": "P4/mmm", "property": "band gap", "method": {"name": "HSE06, without phonons or spin–orbit coupling", "program": "dft", "known_error": "In our tests HSE06 left no gap in two magnets that are measured to have one of about 1 eV or more."}, "notes": ["The calculation keeps the crystal's symmetry, so it could miss a gap that needs orbitals or charges to order, or atoms to pair.", "The remaining notes are on the crystal's structure and ground state.", "A partly filled 5f shell has several states in r²SCAN, and a calculation can end in one that is up to 0.1 eV per atom above the lowest, with another gap and another ranking of the magnetic orders.", "r²SCAN can give a metal moments that are too large, or that the real one lacks, and can choose the wrong order."], "caution": "The crystal's structure or ground state is in some doubt; see the notes after the results.", "structure": {"cell": {"a": 3.931, "c": 8.901}, "sites": [["Bi", "2g", 0, 0, 0.2844], ["Pu", "1c", 0.5, 0.5, 0], ["O", "4i", 0, 0.5, 0.1613], ["Cl", "1d", 0.5, 0.5, 0.5]], "relaxed_in": "r²SCAN", "starting_structure": "a calculated one from the Alexandria database"}, "values": {"band_gap_eV": 0.0}, "ground_state": {"method": "r²SCAN", "program": "dft", "energy_above_hull_meV_per_atom": 45, "band_gap_eV": 0.0, "band_gap_with_spin_orbit_eV": 0.0, "magnetic_order": "ferromagnetic", "kind_of_order_is_decided_in_this_method": false}, "notes_on_the_results": {"notes": ["Neither spin has a gap at the Fermi level in HSE06.", "The remaining notes are on the crystal's structure and ground state.", "The ground state's moments on plutonium are the spins alone, without the orbital moments that spin–orbit coupling brings. The real moments on plutonium, and their order, may be quite different, or they may vanish.", "The magnetic order is undecided, since the lowest states are too close to rank with confidence.", "A distortion to a lower symmetry strains the crystal by up to 0.4%, which is averaged out in the structure that is given.", "r²SCAN puts the filled 5f levels of plutonium too high and the empty ones too low, which can close a gap, and then makes its magnetic order unreliable. Such salts are usually insulators, so the real crystal may well have a gap."]}, "run_times": {"this_property": ["HSE06 single point with band energies, 2 runs (8 atoms, 147 k-points, bands at 9 k-points, spin-polarised): 5.1 to 6.8 min each on 16 vCPUs (Intel Xeon).", "PBEsol+U single point, 4 runs (8 atoms, 18 k-points, spin-polarised): 9 to 22 s each on 4 vCPUs (Intel Xeon), summing to 56 s.", "PBEsol+U search for the lowest filling of the orbitals (8 atoms, 18 k-points, spin-polarised, light settings): 31 s on 4 vCPUs (Intel Xeon).", "Together these used 3.3 vCPU-hours."]}}